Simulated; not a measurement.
{"what": "The least recoil energy that knocks SiCl(OH) off a surface, as in sputtering and in the ion step of plasma atomic layer etching", "surface": "a rearranged form of amorphous SiO₂ with free OH, then modified (added HCl: 2 in the cell, or 1.4 per nm²)", "kick": "It's given to the group SiCl(OH), led by its Si, along the outward normal. All its atoms get the same velocity, whereas a real collision usually hits one. Of a recoil of the Si alone, only 35% would be the motion of the group as a whole, so its threshold could be quite different.", "series": "Other records change the material, its ending, the modifier, its coverage, the kicked atoms or the angle.", "method": "Born–Oppenheimer molecular dynamics in plane-wave PAW DFT, with r²SCAN in VASP, a cutoff of 400 eV and no dipole correction. It has Γ alone, Gaussian smearing of 0.08 eV, whose free energy it follows, and the PAW files Cl, H, O and Si.", "search": "The kicked atoms are given one common velocity, and the rest start still, at 0 K. Velocity Verlet moves them on VASP's forces, with no thermostat and a time step that keeps each move under about 0.1 Å. As bonds stretch, the electrons are solved again from spin-polarised starts, and a lower state is taken. A trial near the threshold then goes back to about where that state became the lower. The energy that it still gains is added to the outward motion of the kicked atoms and their ligands. A trial ends once the leading atom has turned back, or has come clear, with whatever it carries, by 2.5 Å more than the covalent radii's sum and at least 4 Å, or by 0.8 Å less once it's over the whole slab and pulled by under 0.2 eV/Å. One that does neither in 1.6 ps or 700 steps, or that nears the slab's next image, counts as not leaving. One that is clear counts as leaving if it has energy to spare. That is its kinetic energy along the normal, less the binding that remains and the numerical drift of the total energy, of which a hot molecule, or one with atoms that weren't kicked, is charged only its rise's share. The binding comes from the slab and the fragment calculated apart, each neutral and as it stands. Kicks are tried until one that takes it off and one that doesn't lie within 6%. That assumes that a stronger kick never does less, which can fail where the atom runs into others or can take them with it. Where that seemed likely, a weaker kick was tried too.", "limits": "This is one site and one direction, and counts only the first flight. What leaves is taken to be neutral, and the electrons stay in their lowest state that was found. Their total spin is free to change, which a real flight may be too quick for, and would then cost more. There are no vibrations, which would spread the threshold, and no spin–orbit coupling, which would lower it for a heavy open-shell atom. It isn't the ion energy at which sputtering begins, since an ion passes on only part of its energy, and that has to be turned outwards.", "check_against_measurements": "Three thresholds in r²SCAN were checked against electron-beam damage. A threshold's largest part is the energy to free an atom, which was checked by 24 elements' cohesive energies, without zero-point or spin–orbit terms. In r²SCAN those are a mean of 0.36 eV (6%) off, and the differences between elements 0.51 eV (25%), of which 94% have the right sign. The three thresholds meet the marks that were set beforehand, and those differences miss theirs, of 20%. Neither check has a surface of this sort, so it's unchecked.", "slab": "Cl₂H₁₀O₅₈Si₂₉, over 145 Å². The slab was cut from a glass that the learned potential PET-MAD-S 1.6 quenched from the melt, and that r²SCAN+rVV10 relaxed to zero stress. Its lower part is held, and the cut bonds there are capped with H or OH. That potential chose which silanols to condense, and annealed the top, and r²SCAN+rVV10 then chose among several forms. This is one patch of 1.5 nm² of one glass, whose sites differ from each other and from other patches'. It has strained small rings, and hollows about 5 Å deep. Its two silanols are a vicinal pair, with no hydrogen bond. One top Si is strongly flattened, and may be unusually reactive. All that, and any count in its name, describes the surface as it was first made. A further search with nothing added, on learned potentials and then in DFT, found a rearranged form, which is the start here. Its energy against the first, in eV a cell, is -2.41 in r²SCAN+rVV10, -2.19 in RPBE and -2.13 in rev-vdW-DF2. Back bonds broken: 4 Si–O. New ones: 4 Si–O. Pairs of tetrahedra that share an edge, which may be unusually reactive: 1, against 0 at first. A real surface needn't have this form. The modified layer is the lowest, in r²SCAN+rVV10 in our DFT code, of those that learned potentials proposed after 3,211 trial structures. A plasma leaves a layer that is less ordered, and often thicker. Its lattice is r²SCAN+rVV10's, from our DFT code. Its free atoms were relaxed in r²SCAN in VASP, to a largest force of 0.04 eV/Å.", "threshold_in_r²SCAN": {"eV": 27.1, "between_eV": [26.33, 27.81], "found": "as the middle of those two kicks, to within 2.7%", "the_Si_leaves_just_above_it_as": "Si(OH)"}, "doubts": ["Some of these results are doubtful; see the notes after them."], "the_kicked_atoms": {"about": "In r²SCAN, before the kick. Bonds are judged by distance, up to 1.25 times the covalent radii's sum, but none is counted between a compound's cations, and only one for an H on a non-metal. Bader's charges scatter by about 0.1 e between like atoms.", "kicked_mass_Da": 80.5, "depth_of_the_Si_under_the_highest_atom_Å": 1.96, "bonds_to_the_rest_Å": {"Si–O": [1.6, 1.63]}, "bonds_within_the_group_Å": {"Si–O": [1.63], "Si–Cl": [2.02], "O–H": [0.97]}, "Bader_charges_e": {"the_kicked_Si": 3.17, "the_whole_group": 1.63, "mean_of_the_atoms_that_hold_it": {"O": -1.62}}, "the_slab's_gap_on_these_k_points_eV": 6.48}, "frozen_removal_energy": {"about": "The energy to take the kicked atoms far away with every atom frozen, theirs and the slab's, as single points on the r²SCAN structure. The slab and the free atoms are each neutral, and each the lowest that a few starting spins led to. The other methods start from r²SCAN's electronic states, and only rVV10 has long-range dispersion. Nothing relaxes, so it's more than a desorption energy.", "eV": {"r²SCAN": 10.57, "r²SCAN+rVV10": 10.81, "PBEsol": 10.58, "RPBE": 9.21, "HSE06": 10.34}, "the_methods": "agree that it costs energy", "spread_eV": 1.59, "spread_%_of_r²SCAN's": 15.1, "moments_in_r²SCAN_μB": {"free SiCl(OH)": 0, "the slab that is left": 2.0}}, "trials_in_r²SCAN": [{"kick_eV": 15.1, "outcome": "the Si turned back", "kicked_atoms_that_tore_off_the_Si": ["HCl"], "others_that_flew_clear_and_were_taken_out": ["HCl, with 2.16 eV along the normal"], "after_fs": 94, "steps_calculated": 111, "highest_rise_of_the_group's_centre_Å": 2.53, "gained_by_changes_of_spin_state_eV": 0.03, "drift_of_the_total_energy_%_of_the_kick": 1.7}, {"kick_eV": 18.88, "outcome": "the Si turned back", "kicked_atoms_that_tore_off_the_Si": ["HCl"], "others_that_flew_clear_and_were_taken_out": ["HCl, with 2.96 eV along the normal"], "after_fs": 90, "steps_calculated": 104, "highest_rise_of_the_group's_centre_Å": 2.71, "gained_by_changes_of_spin_state_eV": 0.03, "drift_of_the_total_energy_%_of_the_kick": 1.2}, {"kick_eV": 23.6, "outcome": "the Si turned back", "kicked_atoms_that_tore_off_the_Si": ["Cl"], "others_that_flew_clear_and_were_taken_out": ["Cl, with 4.51 eV along the normal"], "after_fs": 91, "steps_calculated": 84, "highest_rise_of_the_group's_centre_Å": 3.16, "gained_by_changes_of_spin_state_eV": 0.02, "drift_of_the_total_energy_%_of_the_kick": 1.0}, {"kick_eV": 26.33, "outcome": "the Si turned back", "kicked_atoms_that_tore_off_the_Si": ["Cl"], "others_that_flew_clear_and_were_taken_out": ["Cl, with 5.76 eV along the normal"], "after_fs": 129, "steps_calculated": 136, "highest_rise_of_the_group's_centre_Å": 3.73, "gained_by_changes_of_spin_state_eV": 0.04, "drift_of_the_total_energy_%_of_the_kick": 0.6}, {"kick_eV": 27.81, "outcome": "Si(OH) leaves", "kicked_atoms_that_tore_off_the_Si": ["Cl"], "others_that_flew_clear_and_were_taken_out": ["Cl, with 6.11 eV along the normal"], "after_fs": 143, "steps_calculated": 145, "highest_rise_of_the_group's_centre_Å": 5.21, "kinetic_energy_along_the_normal_eV": 0.92, "binding_that_remains_eV": 0.82, "spare_eV": 0.06, "gained_by_changes_of_spin_state_eV": 0.02, "drift_of_the_total_energy_%_of_the_kick": 0.3}, {"kick_eV": 29.38, "outcome": "SiO(ClH) leaves", "after_fs": 87, "steps_calculated": 118, "highest_rise_of_the_group's_centre_Å": 5.14, "kinetic_energy_along_the_normal_eV": 10.41, "binding_that_remains_eV": 0.13, "spare_eV": 10.22, "gained_by_changes_of_spin_state_eV": 0.03, "drift_of_the_total_energy_%_of_the_kick": 0.4}, {"kick_eV": 36.58, "outcome": "SiCl(OH) leaves", "after_fs": 52, "steps_calculated": 74, "highest_rise_of_the_group's_centre_Å": 4.03, "kinetic_energy_along_the_normal_eV": 21.34, "binding_that_remains_eV": 0.2, "spare_eV": 21.1, "gained_by_changes_of_spin_state_eV": 0.04, "drift_of_the_total_energy_%_of_the_kick": 0.2}], "the_slowest_flight_that_left": {"about": "In r²SCAN, after the kick of 27.81 eV. The rise, the kinetic energy and the pull are along the normal, for the centre of mass of the kicked atoms with any ligands that hung on them, less any that have broken away. Their moment is that within the PAW spheres, which hold only part of it.", "columns": ["fs", "rise_Å", "kinetic_energy_eV", "the_cell's_potential_energy_eV", "pull_back_eV_per_Å", "moment_μB"], "rows": [[6.6, 0.53, 25.59, 2.02, 7.14, 0.0], [13.17, 1.03, 21.6, 4.92, 8.51, 0.0], [20.14, 1.5, 17.65, 7.69, 7.99, 0.0], [28.89, 2.04, 13.82, 10.27, 5.62, 0.32], [37.32, 2.5, 11.93, 12.01, 3.34, 0.63], [47.74, 3.04, 10.33, 13.58, 2.6, 0.71], [58.21, 3.54, 9.07, 14.49, 2.38, 0.66], [69.75, 4.06, 7.93, 15.41, 1.96, 0.61], [109.94, 4.52, 1.13, 16.63, 0.4, 0.01], [133.94, 5.03, 0.97, 16.38, 0.17, 0.05]], "hardest_pull_eV_per_Å": 8.51, "at_a_rise_of_Å": 1.03, "as_Si(OH)_comes_clear": {"angle_from_the_normal_deg": 42, "kinetic_energy_of_its_sideways_motion_eV": 0.76, "kinetic_energy_of_its_rotation_and_vibration_eV": 0.67, "kinetic_energy_of_the_slab_eV": 3.16, "largest_move_of_an_atom_of_the_slab_Å": 1.63}}, "tests_of_the_method": {"The frozen removal energy in r²SCAN on a shifted 2×2 mesh": {"eV": 10.57, "difference_eV": 0.0, "difference_%": 0.0}}, "structure": {"about": "In Å, with atoms counted from 0.", "cell": [[12.048, 0.0, 0.0], [-0.184, 12.041, 0.0], [0.0, 0.0, 25.8]], "symbols": ["O", "Si", "Si", "Si", "O", "Si", "O", "O", "O", "O", "O", "O", "O", "O", "O", "O", "Si", "Si", "Si", "Si", "Si", "O", "O", "O", "O", "O", "H", "H", "O", "O", "H", "H", "H", "H", "Si", "Si", "O", "O", "O", "O", "Si", "O", "O", "Si", "O", "Si", "O", "Si", "O", "Si", "Si", "Si", "O", "O", "O", "Si", "Si", "O", "Si", "O", "Si", "Si", "Si", "Si", "O", "O", "O", "O", "Si", "Si", "Si", "Si", "O", "O", "O", "O", "O", "O", "O", "O", "O", "O", "O", "O", "O", "O", "O", "O", "O", "O", "O", "O", "O", "H", "Cl", "H", "Cl", "H", "H"], "positions": [[8.161, 3.645, 3.092], [6.606, 3.958, 3.436], [6.571, 8.685, 3.449], [0.771, 0.764, 3.654], [7.192, 10.182, 3.744], [9.444, 3.98, 4.027], [5.076, 8.57, 4.086], [7.549, 7.546, 4.092], [5.941, 2.668, 4.148], [2.237, 0.405, 4.21], [6.488, 5.182, 4.481], [9.145, 0.083, 4.704], [11.695, 0.874, 4.784], [9.067, 5.368, 4.81], [3.884, 10.753, 4.875], [9.703, 2.679, 4.951], [7.654, 6.183, 4.968], [7.948, 10.878, 5.0], [10.2, 1.178, 5.301], [4.285, 9.267, 5.312], [3.326, 0.06, 5.346], [8.806, 9.659, 5.647], [2.968, 8.441, 5.835], [6.863, 11.426, 6.101], [5.329, 9.28, 6.562], [2.308, 11.819, 6.685], [5.891, 4.253, 2.189], [6.495, 8.504, 2.0], [0.771, 2.226, 2.933], [0.269, 11.59, 2.618], [10.634, 4.226, 3.212], [2.94, 4.14, 3.884], [1.397, 2.37, 2.221], [11.44, 11.547, 2.236], [2.986, 4.302, 5.335], [5.316, 2.527, 5.62], [4.436, 1.182, 5.647], [2.941, 5.89, 5.518], [4.374, 3.776, 5.97], [7.42, 6.452, 6.537], [2.867, 7.038, 6.627], [6.554, 2.613, 6.628], [10.238, 1.085, 6.927], [9.318, 9.603, 7.18], [10.894, 9.889, 7.315], [1.235, 3.218, 7.641], [9.065, 8.132, 7.755], [7.202, 11.656, 7.704], [9.006, 3.32, 7.617], [5.105, 8.363, 7.923], [7.854, 7.092, 7.945], [7.54, 2.662, 7.88], [1.478, 6.804, 7.418], [7.828, 1.103, 8.183], [8.451, 10.678, 8.031], [1.956, 0.181, 8.164], [11.695, 10.169, 8.69], [5.979, 11.368, 8.712], [0.951, 6.013, 8.735], [0.82, 9.087, 8.961], [3.544, 10.263, 9.973], [5.801, 0.085, 10.135], [1.326, 8.399, 10.364], [10.616, 8.755, 11.11], [4.186, 7.049, 7.588], [10.643, 9.948, 9.94], [8.544, 5.991, 8.928], [1.828, 3.528, 6.165], [10.352, 2.418, 7.858], [10.164, 3.009, 10.808], [9.998, 5.994, 9.705], [8.377, 0.867, 11.876], [11.683, 3.184, 7.397], [2.751, 11.46, 9.205], [4.278, 9.232, 8.977], [7.124, 0.349, 11.019], [6.528, 7.838, 8.519], [8.816, 2.379, 11.45], [1.821, 1.814, 8.23], [6.84, 3.433, 9.129], [-0.686, 6.015, 8.802], [0.473, -0.397, 8.533], [9.635, -0.15, 11.692], [10.01, 7.326, 10.618], [1.498, 4.475, 8.656], [10.468, 2.153, 9.454], [1.58, 6.826, 10.011], [12.189, 8.502, 11.459], [5.024, 1.47, 9.853], [9.958, 4.588, 10.518], [4.641, 11.049, 10.87], [2.58, 9.293, 10.862], [9.732, 9.25, 12.342], [9.703, 11.561, 10.814], [7.925, 0.865, 13.84], [9.775, -1.831, 12.43], [11.731, 2.801, 12.062], [5.526, 2.302, 9.828], [7.277, 4.236, 9.449]], "held_atoms": [0, 1, 2, 3, 4, 5, 6, 7, 8, 9, 10, 11, 12, 13, 14, 15, 16, 17, 18, 19, 20, 21, 22, 23, 24, 25, 26, 27, 28, 29, 30, 31, 32, 33], "kicked_atoms": [71, 82, 93, 94], "direction_of_the_kick": [0, 0, 1], "moves_of_over_0.2_Å_by_the_end_of_the_trial_at_27.81_eV": {"Si 34": [-0.34, -0.07, 0.09], "O 37": [-0.26, -0.1, 0.27], "O 38": [-0.35, -0.2, 0.02], "Si 40": [-0.2, 0.05, 0.12], "O 41": [-0.06, 0.33, -0.02], "Si 45": [0.1, -0.13, 0.24], "O 48": [0.0, -0.13, 0.22], "O 52": [-0.19, -0.04, 0.12], "O 53": [-0.12, 0.01, -0.19], "O 57": [0.24, -0.01, 0.34], "Si 58": [0.04, -0.16, 0.14], "Si 61": [0.37, -0.39, 0.56], "O 64": [-0.23, 0.09, 0.17], "O 65": [0.02, -0.3, -0.06], "O 67": [-0.39, -0.01, 0.12], "Si 68": [-0.05, -0.21, 0.35], "Si 69": [0.11, -0.04, 0.33], "Si 70": [0.02, -0.08, 0.23], "Si 71": [0.87, 1.32, 4.64], "O 72": [0.13, -0.41, 0.72], "O 74": [0.19, 0.07, 0.04], "O 75": [0.16, -1.33, 0.74], "O 77": [0.44, 0.25, 0.85], "O 78": [0.32, -0.08, 0.08], "O 79": [-0.18, -0.15, 0.09], "O 80": [0.03, -0.22, 0.21], "O 82": [-1.34, 2.88, 6.05], "O 83": [-0.03, -0.11, 0.27], "O 84": [0.18, -0.09, 0.15], "O 85": [-0.34, -0.21, 0.37], "O 88": [1.06, -0.19, 1.23], "O 89": [-0.05, -0.05, 0.24], "O 90": [-0.1, -0.03, 0.18], "H 93": [-1.24, 3.13, 7.85], "Cl 94": [-0.29, 0.71, 8.57], "H 95": [-0.66, -0.71, -0.05], "Cl 96": [0.49, 0.16, -0.47], "H 97": [0.97, -0.35, 0.66], "H 98": [-0.26, -0.13, 0.14]}}, "notes_on_the_results": {"doubts": ["A kick of 15.1 eV already tears HCl off the Si, which stays. So the kick that the Si needs doesn't show how strongly it's held."]}, "run_times": ["r²SCAN relaxation in VASP (99 atoms): 1,153 s on 16 vCPUs (AMD EPYC).", "single point in VASP (r²SCAN), 7 runs (95 to 99 atoms): 97 to 1,498 s each on 16 vCPUs (AMD EPYC, Intel Xeon).", "single points of a free atom or molecule in VASP, in several spin states (r²SCAN), 4 runs (3 to 4 atoms): 51 to 73 s each on 16 vCPUs (AMD EPYC, Intel Xeon).", "a leg of a r²SCAN trajectory in VASP, 36 runs (99 atoms): 1,421 to 15,657 s each on 16 vCPUs (AMD EPYC, Intel Xeon).", "single points in VASP (r²SCAN, r²SCAN+rVV10, PBEsol, RPBE), 2 runs (95 to 99 atoms): 237 to 544 s each on 16 vCPUs (AMD EPYC).", "single points of a free atom or molecule in VASP, in several spin states (r²SCAN, r²SCAN+rVV10, PBEsol, RPBE) (4 atoms): 83 s on 16 vCPUs (AMD EPYC).", "r²SCAN single point in VASP, with Bader's charges by critic2 (99 atoms): 156 s on 16 vCPUs (AMD EPYC).", "single points in VASP (r²SCAN, HSE06), 2 runs (95 to 99 atoms): 637 to 931 s each on 16 vCPUs (AMD EPYC).", "single points of a free atom or molecule in VASP, in several spin states (r²SCAN, HSE06) (4 atoms): 83 s on 16 vCPUs (AMD EPYC)."]}